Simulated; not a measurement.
{"material": "amorphous Zr₃₂Ge₅Te₆₃ oxide", "nominal_atomic_percent": {"Ge": 1.67, "O": 66.67, "Te": 21.0, "Zr": 10.67}, "how_its_cells_were_made": "The learned potential PET-MAD-S 1.6 cooled 6 melts of about 100 atoms (starting temperature 3500 to 4100 K) at 77 to 89 K/ps, with its pressure corrected to DFT's, to 45% of their starting temperature, and then to 300 K in a few ps. VASP, in r²SCAN+rVV10 without spin, then relaxed each glass's atoms and volume at 0 K. Springs kept the hot anions from pairing. So fast a quench leaves more disorder than a real glass has, and the composition may really crystallise or unmix.", "cells": 6, "density": {"method": "The volume that VASP's r²SCAN+rVV10 gave after the learned potential's quench.", "known_error": "It was 4% from the measured density (root mean square) in 45 oxide glasses and dense films.", "g_per_cm3": 5.22}, "thermal_conductivity": {"method": "Calculated by the harmonic theory of Allen and Feldman, in r²SCAN+rVV10 without spin, by our plane-wave PAW DFT code. That relaxed each cell's atoms again at its volume, to 0.003 eV/Å, and found its force constants by perturbation theory, at 500 eV and Γ. They were interpolated to 4×4×4 wavevectors, with the long-ranged forces of the Born charges. A mode's diffusivity sums its couplings to the others by the heat flux, and we gave that sum's delta function a Gaussian's standard deviation of 0.96 to 1 meV, which is four spacings of the lower half of the modes. The modes have Bose–Einstein statistics, and the structure is frozen at every temperature. Anharmonicity, the long free paths of sound waves, any electrons' heat and a film's interfaces are left out.", "known_error": "It usually reads low, and it failed its check on films. For about 55 bulk oxide glasses at room temperature, it gave a median 0.8 of the measured value, and 0.65 to 1.1 for eight in ten. About a quarter of those were measured as diffusivities, which we multiplied by our own heat capacities. For 19 oxide and nitride films the median was 0.8 too, but that range was 0.5 to 1.6, and it predicted the changes between one laboratory's films no better than assuming none. In–Zn and In–Ga–Zn oxides read 0.45 to 0.75, and no oxide of Hf or Zr could be checked. Other temperatures are nearly unchecked, and the cold values can be much lower still, as Si₃N₄'s was at 100 K.", "numerical_tests": "In tests on three to fourteen oxide cells each, other k-points, a higher cutoff or HSE06 moved the value at 300 K by under 2%. Twice the atoms moved Al₂O₃'s by 2%, and SiO₂'s by −1 ± 8%. VASP's force constants, with our own sum, agreed within 3% in two cells.", "cautions": ["Some of these results are doubtful; see the notes after them."], "at_300_k_w_per_m_k": 0.576, "its_standard_error_over_the_cells": 0.01, "by_cell_at_300_k_w_per_m_k": {"1": 0.533, "2": 0.618, "3": 0.549, "4": 0.598, "5": 0.572, "6": 0.588}, "thermal_diffusivity_at_300_k_mm2_per_s": 0.278, "by_temperature_w_per_m_k": {"100 K": 0.318, "150 K": 0.418, "200 K": 0.488, "250 K": 0.539, "300 K": 0.576, "400 K": 0.623, "500 K": 0.65, "600 K": 0.666}, "notes_on_the_results": {"cautions": ["In cells 1 and 4, some interpolated modes away from Γ are imaginary, and are left out."]}}, "minimum_thermal_conductivity": {"method": "Cahill and Pohl's formula, for comparison, with the speeds of sound from Voigt's averages of VASP's r²SCAN+rVV10 elastic constants. For those a learned potential proposed how the ions follow a strain.", "known_error": "For about 75 oxides and nitrides, the value at 300 K was a median 1.0 times the measured one, and 0.7 to 1.6 for eight in ten. Such cells' Young's moduli average about a fifth under the measured ones, so the speeds are probably a tenth low.", "longitudinal_and_transverse_speeds_km_per_s": [3.67, 2.05], "at_300_k_w_per_m_k": 0.66, "at_high_temperature_w_per_m_k": 0.7}, "thermodynamics": {"method": "Our harmonic sums over the same r²SCAN+rVV10 modes of our DFT code, at constant volume.", "known_error": "They weren't checked against measurements. They leave out anharmonicity, expansion, the glass transition and the configurational entropy.", "heat_capacity_j_per_g_k": {"100 K": 0.185, "150 K": 0.264, "200 K": 0.322, "250 K": 0.365, "300 K": 0.397, "400 K": 0.439, "500 K": 0.462, "600 K": 0.477}, "vibrational_entropy_at_300_k_j_per_k_and_mole_of_atoms": 22.4, "zero_point_energy_mev_per_atom": 64.6}, "vibrations": {"method": "Our sums over the same harmonic r²SCAN+rVV10 modes and Allen–Feldman diffusivities of our DFT code, with the cells pooled. A participation ratio is 1 where all atoms share a mode's energy equally.", "known_error": "They weren't checked against measurements. In four cells of various glasses, VASP's wavenumbers agreed within about 5 cm⁻¹ (root mean square). So small a cell describes the lowest band poorly, and overstates a localised mode's participation ratio.", "columns": ["per cent of the modes", "their mean diffusivity in mm²/s", "per cent of the conductivity at 300 K", "their mean participation ratio at Γ", "per cent of the infrared intensity at Γ, by the Born charges of every cell"], "by_wavenumber_per_cm": {"0 to 50": [3.7, 0.595, 10.2, 0.26, 0.4], "50 to 100": [9.5, 0.381, 16.8, 0.29, 1.2], "100 to 150": [9.9, 0.298, 13.3, 0.36, 2.1], "150 to 200": [10.0, 0.272, 12.0, 0.4, 4.2], "200 to 250": [9.0, 0.259, 9.9, 0.39, 6.3], "250 to 300": [8.4, 0.241, 8.2, 0.38, 9.2], "300 to 350": [7.3, 0.244, 6.8, 0.35, 9.0], "350 to 400": [6.5, 0.218, 5.1, 0.3, 8.5], "400 to 450": [5.9, 0.196, 3.9, 0.25, 7.7], "450 to 500": [4.8, 0.179, 2.6, 0.18, 6.5], "500 to 550": [3.2, 0.195, 1.7, 0.14, 6.6], "550 to 600": [3.0, 0.195, 1.5, 0.14, 6.7], "600 to 650": [4.1, 0.214, 2.0, 0.17, 10.3], "650 to 700": [3.9, 0.25, 2.0, 0.21, 8.6], "700 to 750": [3.7, 0.263, 1.8, 0.2, 4.9], "750 to 800": [3.4, 0.229, 1.3, 0.16, 4.1], "800 to 850": [2.4, 0.155, 0.5, 0.1, 2.2], "850 to 900": [1.1, 0.086, 0.1, 0.05, 1.4], "900 to 950": [0.2, 0.014, 0.0, 0.02, 0.1]}}, "dielectric_response": {"method": "Perturbation theory in r²SCAN+rVV10 by our DFT code, on a shifted 2×2×2 mesh, with the ions' part from the harmonic modes at Γ. One soft mode can dominate that part in a cell, so these are medians over every cell.", "known_error": "These weren't themselves checked against measurements. In 356 oxide cells both constants were a median 2% above those of a method in VASP, whose static constant erred by about 25% against measured oxides. That one was 1.6 to 1.8 times too high for five of nine films with much La or Zr, and only 0.4 to 0.6 of the four highest measured constants, those of Nb₂O₅, SrTa₂O₆, LaLuO₃ and a bismuth borate.", "electronic_dielectric_constant": 4.29, "static_dielectric_constant": 20.8, "mean_born_charges_e": {"Ge": 3.84, "O": -2.24, "Te": 4.1, "Zr": 5.32}}, "run_times": ["r²SCAN+rVV10 relaxation, perturbation theory with a field and Allen–Feldman sums in our DFT code, 6 runs (99 to 102 atoms): 657 to 942 s each on 16 vCPUs (AMD EPYC, Intel Xeon)."]}